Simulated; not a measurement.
{"series": "CH2C(O)O* → CH2CO* + O*, on the clean faces of conductors", "what_changes": "the face", "about": "These values are gathered from the members' own records, and the series may have further members that aren't given here. A pair of members is compared in the methods that have both. The methods disagree on it if two put it in opposite orders, each by more than any stated margin, and it's otherwise too close to tell if one is within that margin. Signs are counted likewise. A percentage is null where the mean size is within the margin. Agreement between methods doesn't show that they're right.", "quantities": [{"quantity": "the reaction's energy, in eV", "methods_and_checks": ["Plane-wave PAW DFT. rev-vdW-DF2 made the structures and vibrations, from starts that learned potentials proposed, and r²SCAN+rVV10, optB88-vdW and RPBE are single points on those structures. optB88-vdW is close kin to rev-vdW-DF2, so their agreement shows little, and RPBE has no dispersion, so it binds large fragments too weakly. A star marks what is adsorbed. Each fragment is alone in its cell on a clean face, where a film that grows is crowded and rough. Energies are electronic, with no zero-point energy unless they say so. Against 9 binding energies of H, O and small molecules on Ru, Rh and Ir, derived from measurements, the mean absolute error was 0.33 eV (29% of the mean size) in rev-vdW-DF2, 0.49 (43%) in r²SCAN+rVV10, 0.33 (29%) in optB88-vdW and 0.29 (25%) in RPBE. In rev-vdW-DF2, all of them were too strong. RPBE's error is mostly that of NH₃ and two alkanes, which it binds too weakly or not at all. In rev-vdW-DF2, 7 differences between them of over 0.2 eV (0.61 on average) were 25% off, and 100% had the right sign. So rev-vdW-DF2 missed our pass mark (0.2 eV and 25%, with differences under 50% off and 85% right in sign). Trends between faces are barely tested. No measured case had a halogen, a precursor or a large ligand, or was on Mo or a compound."], "members": [{"member": "Cu(111)", "rev-vdW-DF2": 1.06, "r²SCAN+rVV10": 1.24, "optB88-vdW": 1.01, "RPBE": 0.75}, {"member": "Pt(111)", "rev-vdW-DF2": 0.04, "r²SCAN+rVV10": 0.09, "optB88-vdW": 0.04, "RPBE": -0.04}], "agreement": {"margin": 0.05, "all methods but RPBE": {"on_each_member's_sign": {"agree": 1, "disagree": 0, "too_close_to_tell": 1}, "on_each_pair's_order": {"agree": 1, "disagree": 0}}, "all methods": {"on_each_member's_sign": {"agree": 1, "disagree": 0, "too_close_to_tell": 1}, "on_each_pair's_order": {"agree": 1, "disagree": 0}}, "r²SCAN+rVV10 against rev-vdW-DF2": {"on_each_member's_sign": {"agree": 1, "disagree": 0, "too_close_to_tell": 1}, "on_each_pair's_order": {"agree": 1, "disagree": 0}, "mean_difference": 0.115, "mean_absolute_difference_as_percent_of_the_mean_size": 20.9, "mean_absolute_difference_in_changes_between_members_as_percent_of_their_mean_size": 12.7}, "optB88-vdW against rev-vdW-DF2": {"on_each_member's_sign": {"agree": 1, "disagree": 0, "too_close_to_tell": 1}, "on_each_pair's_order": {"agree": 1, "disagree": 0}, "mean_difference": -0.025, "mean_absolute_difference_as_percent_of_the_mean_size": 4.5, "mean_absolute_difference_in_changes_between_members_as_percent_of_their_mean_size": 4.9}, "RPBE against rev-vdW-DF2": {"on_each_member's_sign": {"agree": 1, "disagree": 0, "too_close_to_tell": 1}, "on_each_pair's_order": {"agree": 1, "disagree": 0}, "mean_difference": -0.195, "mean_absolute_difference_as_percent_of_the_mean_size": 35.5, "mean_absolute_difference_in_changes_between_members_as_percent_of_their_mean_size": 22.5}}}, {"quantity": "the barrier, as the rise from the reactants to the highest of them, the top and the products, in eV", "methods_and_checks": ["Plane-wave PAW DFT. rev-vdW-DF2 made the structures and vibrations, from starts that learned potentials proposed, and r²SCAN+rVV10, optB88-vdW and RPBE are single points on those structures. optB88-vdW is close kin to rev-vdW-DF2, so their agreement shows little, and RPBE has no dispersion, so it binds large fragments too weakly. A star marks what is adsorbed. Each fragment is alone in its cell on a clean face, where a film that grows is crowded and rough. Energies are electronic, with no zero-point energy unless they say so. Against 15 barriers of small molecules on Ru, Rh, Ir and NiAl, derived from measurements (three are those of functionals that match molecular beams, one of them RPBE), the mean absolute error was 0.41 eV (46% of the mean size) in rev-vdW-DF2, 0.50 (55%) in r²SCAN+rVV10, 0.35 (39%) in optB88-vdW and 0.16 (18%) in RPBE. On average rev-vdW-DF2 put the 7 from the gas 0.56 eV (77%) too low, the 5 splittings on the surface 0.29 eV (31%) too low and the 3 recombinations 0.28 eV (22%) too high. In rev-vdW-DF2, 29 differences between them of over 0.2 eV (0.87 on average) were 58% off, and 86% had the right sign. So rev-vdW-DF2 missed our pass mark (0.2 eV and 25%, with differences under 50% off and 85% right in sign). RPBE met it. Trends between faces are barely tested. No measured case had a halogen, a precursor or a large ligand, or was on Mo or a silicide."], "members": [{"member": "Cu(111)", "rev-vdW-DF2": 1.06, "r²SCAN+rVV10": 1.24, "optB88-vdW": 1.01, "RPBE": 0.75}, {"member": "Pt(111)", "rev-vdW-DF2": 0.94, "r²SCAN+rVV10": 1.07, "optB88-vdW": 0.96, "RPBE": 0.96}], "agreement": {"margin": 0.05, "all methods but RPBE": {"on_each_member's_sign": {"agree": 2, "disagree": 0}, "on_each_pair's_order": {"agree": 0, "disagree": 0, "too_close_to_tell": 1}}, "all methods": {"on_each_member's_sign": {"agree": 2, "disagree": 0}, "on_each_pair's_order": {"agree": 0, "disagree": 1}}, "r²SCAN+rVV10 against rev-vdW-DF2": {"on_each_member's_sign": {"agree": 2, "disagree": 0}, "on_each_pair's_order": {"agree": 1, "disagree": 0}, "mean_difference": 0.155, "mean_absolute_difference_as_percent_of_the_mean_size": 15.5, "mean_absolute_difference_in_changes_between_members_as_percent_of_their_mean_size": 41.7}, "optB88-vdW against rev-vdW-DF2": {"on_each_member's_sign": {"agree": 2, "disagree": 0}, "on_each_pair's_order": {"agree": 0, "disagree": 0, "too_close_to_tell": 1}, "mean_difference": -0.015, "mean_absolute_difference_as_percent_of_the_mean_size": 3.5, "mean_absolute_difference_in_changes_between_members_as_percent_of_their_mean_size": 58.3}, "RPBE against rev-vdW-DF2": {"on_each_member's_sign": {"agree": 2, "disagree": 0}, "on_each_pair's_order": {"agree": 0, "disagree": 1}, "mean_difference": -0.145, "mean_absolute_difference_as_percent_of_the_mean_size": 16.5, "mean_absolute_difference_in_changes_between_members_as_percent_of_their_mean_size": 275.0}}}]}